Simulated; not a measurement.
{"formula": "La4PtO7", "space_group": "C2/m", "property": "lattice thermal conductivity", "of": {"temperature_K": 300}, "method": {"name": "harmonic phonons by finite displacements in r²SCAN", "program": "Our DFT code for the forces and phonopy 4.13 for the interpolation, with our own scripts for the force constants and sums", "known_error": "In our tests of r²SCAN, 11 of 136 crystals with a measured structure had an imaginary mode, and in 7 crystals whose lowest mode was at 20i to 73i cm⁻¹, VASP's lay within 9 cm⁻¹ of it."}, "notes": ["Wavevectors q are in the reciprocal axes of the conventional cell.", "The values leave out spin–orbit coupling."], "caution": "The crystal's structure or ground state is in some doubt; see the notes after the results.", "values": {"conductivity_W_per_m_K": null}, "structure": {"cell": {"a": 13.441, "b": 4.053, "c": 9.372, "beta": 132.99}, "sites": [["La", "4i", 0.2497, 0, 0.8395], ["La", "4i", 0.4159, 0, 0.6142], ["Pt", "2a", 0, 0, 0], ["O", "2b", 0, 0.5, 0], ["O", "4i", 0.0893, 0, 0.891], ["O", "4i", 0.2022, 0, 0.5525], ["O", "4i", 0.3693, 0, 0.3067]], "relaxed_in": "r²SCAN", "starting_structure": "a calculated one, made by putting other elements into a structure from the Materials Project or the Crystallography Open Database and relaxing it with the learned potential PET-OMat"}, "ground_state": {"method": "r²SCAN", "program": "our DFT code", "energy_above_hull_meV_per_atom": 14, "magnetic_order": "none"}, "notes_on_the_results": {"notes": ["No conductivity was calculated, since the Boltzmann equation needs every phonon to be real.", "There are imaginary modes at 6 of the 6 wavevectors that were calculated. The lowest calculated mode is 233i cm⁻¹ at q = (1/2, 1/2, 1/2). It has 99% of its kinetic energy on O, and moves the atoms mostly along c. O moves furthest. So the crystal would distort at 0 K, unless zero-point motion prevents it. Heat can make such a structure stable, which harmonic phonons can't show.", "The remaining notes are on the crystal's structure and ground state.", "The crystal lies 14 meV per atom above another structure of this formula, one built by analogy in space group P-1.", "In our tests on compounds of Rh, Ir, Pd, Pt or Au with oxygen or a halogen, so narrow a gap in r²SCAN was typically 45 to 65% narrower than HSE06's, which may itself be too wide."]}, "run_times": {"this_property": ["Our DFT code, r²SCAN single point, 107 runs: from 14 s (12 atoms, 360 k-points) to 53 s (24 atoms, 180 k-points) on 16 vCPUs, summing to 63 min.", "Our DFT code, r²SCAN DFPT permittivity and Born charges with their ground state (12 atoms, 144 k-points, 864-point k-mesh for the density and further k-points of its own for the field's response): 2.2 min on 16 vCPUs (AMD EPYC).", "phonopy, phonon spectrum and thermal properties from given force constants (12 atoms): 5 s on 4 vCPUs (AMD EPYC).", "phonopy, phonon density of states from given force constants (12 atoms): 3 s on 4 vCPUs (AMD EPYC).", "Together these used 18 vCPU-hours."]}}